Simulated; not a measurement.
{"material": "amorphous SiO₂/largely crystalline HfO₂ with an oxide layer of 75% Te and 25% Sr", "family": "dipole layers between amorphous silica and largely crystalline hafnia", "design": {"dopant": "Sr", "codopant": "Te", "share": 75}, "added_cations_1e14_per_cm2": {"Sr": 1.81, "Te": 5.44}, "method": "Learned potentials made this structure. NEP89 quenched the two films, and PET-MAD relaxed them, and then, with every mass set to 25 u, melted the middle of the stack at 5000 K, held it at 3200 K for 4.5 ps, cooled it to 1400 K in 9 ps and then to 100 K, and relaxed it. r²SCAN at 500 eV (PAW, Γ point, dipole correction) then relaxed it for up to 12 steps, towards 0.12 eV/Å. Atoms tagged 0 stayed where the potentials put them, and those tagged 2 moved as one body. The undoped stacks' and crystalline oxides' values were calculated beforehand in the DFT code, with the same PAW files. A threshold shift is the vacuum step of a blank, which is the same stack with a layer of HfO₂, less this stack's.", "check_against_measurements": "This method missed its check: for six elements, differences between mean shifts were 0.32 V off, where 0.25 was allowed and predicting no change gives 0.44. That supports a large change's direction, and not its size. The other quantities are unchecked. Measured with Sr alone, in other stacks: the most negative of five caps of unknown dose (Kirsch et al., Applied Physics Letters, 2008), whose shifts were 0.25 to 0.6 V in size (Sivasubramani et al., VLSI Symposium 2007). No measured shift was compared for Te.", "limits": "There is no silicon channel, gate metal or fixed charge, and the layer was put at the interface by hand. The potentials have no explicit long-range electrostatics. PET-MAD's energies favour large dipoles more than r²SCAN's do, so it probably exaggerates differences between layers. The slab's free faces can set its gap. The melt's height is fixed by an assumed volume for each oxide, which the added thickness mostly repeats.", "note": "This is one small glass. Its step scatters from glass to glass by 0.6 to 1.2 V, depending on the layer, so only the mean of many is a prediction. A state's shares are as the DFT code divides it among the atoms, and another division would give other shares.", "zero_of_the_shifts": "The blank only adds HfO₂ to HfO₂, which should shift nothing, yet its vacuum step lies 0.26 ± 0.05 V from that of the stack with no layer, for an unknown cause. So the zero of these shifts is unsure by about that much, and those from the blank were mostly more negative than the measured ones.", "threshold_shift_of_all_cells_V": {"mean": -0.873, "standard_error": 0.079, "cells": 127, "mean_from_the_stack_with_no_layer": -0.61}, "r2SCAN": {"vacuum_step_hafnia_less_silica_eV": -0.438, "slab_gap_eV": 3.093, "highest_filled_state_shares": {"O": 0.76, "Si": 0.01, "Hf": 0.01, "Te": 0.21, "Sr": 0.01}, "lowest_empty_state_shares": {"O": 0.44, "Si": 0.0, "Hf": 0.05, "Te": 0.5, "Sr": 0.0}, "threshold_shift_V": -1.087, "largest_force_left_eV_per_angstrom": 0.119, "dopants": {"Sr": {"effective_coordination_number": 5.51, "oxygen_bond_angstrom": 2.535, "share_of_its_oxygens_on_Si": 0.31, "share_of_its_oxygens_on_Hf": 0.31}, "Te": {"effective_coordination_number": 3.25, "oxygen_bond_angstrom": 1.926, "share_of_its_oxygens_on_Si": 0.25, "share_of_its_oxygens_on_Hf": 0.45}}, "Si_O_Si_bridges": 45, "oxygens_on_one_Si": 6, "O_O_bonds": 0}, "structure_from_the_learned_potentials": {"cell_angstrom": [10.5, 10.5, 30.0], "elements": "O Si Si O O O Si O O O O Si O Si Si O Si Si O O O Si Si O O O O O O O O O Si O O O Si Si O O O Si O O O O Si O Si O Si O O O O Si O O Si Si O O Si Si O O Si O Si O O O Hf O O Hf O O Hf O O O Hf Hf Hf O O Hf O O Hf O O Hf O O O Hf O O O O O O Hf Hf O O O O O O O O O O O Hf Hf O O O O O O Hf Hf O O Hf O O Hf Hf Hf O O O O Hf O Hf Hf Hf O O O Te O O O Te Sr O O O Te O O Sr O Te Te O Te O", "tags": "1101111001111010111110111011011110010100000000110000011001111100100100001221221122211221221112221111111221112112122212211121221222112222211112211111111111111111111111", "positions_angstrom": [[1.545, 2.689, 9.867], [1.93, 8.26, 9.488], [0.545, 3.571, 8.945], [9.412, 0.508, 10.862], [10.316, 4.445, 10.11], [7.892, 2.267, 12.022], [4.389, 4.004, 12.889], [4.433, 6.752, 5.358], [5.133, 9.379, 5.854], [7.379, 9.49, 9.672], [4.86, 5.498, 9.595], [9.468, 5.537, 10.931], [3.437, 8.089, 17.508], [8.955, 9.348, 6.995], [3.735, 10.266, 11.156], [5.259, 4.156, 5.414], [0.298, 7.966, 11.938], [0.812, 1.495, 13.862], [1.684, 8.105, 12.761], [2.981, 1.164, 11.266], [8.384, 4.839, 11.938], [8.358, 6.497, 8.248], [2.484, 9.225, 13.599], [5.878, 3.79, 12.309], [3.294, 3.755, 11.713], [4.256, 7.725, 7.796], [8.809, 6.516, 9.81], [10.378, 6.39, 11.96], [6.817, 6.023, 8.172], [4.143, 2.888, 14.135], [9.694, 8.926, 12.538], [1.657, 0.111, 13.829], [6.23, 0.16, 9.419], [9.848, 2.943, 7.971], [9.446, 10.3, 8.209], [2.333, 5.158, 16.069], [4.066, 5.213, 5.792], [2.225, 2.566, 11.351], [5.896, 3.523, 7.825], [5.955, 1.586, 5.899], [10.474, 4.151, 5.682], [6.244, 3.152, 6.279], [1.408, 8.662, 8.032], [2.59, 8.597, 5.791], [10.284, 9.016, 6.069], [8.441, 7.936, 7.569], [7.295, 3.69, 11.56], [7.595, 10.356, 12.867], [6.064, 0.06, 6.513], [7.864, 3.404, 6.092], [1.165, 8.214, 6.499], [2.559, 4.74, 5.345], [1.379, 4.453, 7.848], [7.407, 1.317, 9.333], [3.791, 9.659, 12.676], [1.242, 4.994, 6.296], [0.971, 6.608, 6.328], [2.559, 6.748, 9.442], [8.735, 0.9, 12.308], [8.576, 0.153, 9.524], [5.228, 0.135, 10.669], [7.03, 3.998, 10.001], [9.262, 3.897, 6.756], [3.867, 6.323, 8.585], [3.038, 9.275, 10.101], [5.434, 0.229, 8.012], [4.122, 8.143, 6.197], [0.612, 8.326, 10.394], [6.134, 4.733, 8.886], [9.126, 5.378, 7.398], [7.634, 10.082, 6.356], [3.843, 5.244, 7.391], [3.846, 2.26, 19.076], [5.547, 7.635, 22.839], [5.546, 10.358, 22.645], [1.564, 3.394, 16.817], [9.046, 7.635, 22.837], [7.298, 5.149, 24.6], [0.308, 7.186, 19.152], [8.974, 6.134, 19.002], [9.049, 10.358, 22.646], [0.296, 2.708, 24.65], [9.046, 3.856, 24.227], [9.028, 4.886, 20.585], [7.145, 2.192, 19.101], [3.796, 5.149, 24.6], [9.044, 2.384, 22.837], [3.743, 7.555, 19.498], [3.796, 7.957, 24.652], [7.296, 2.707, 24.655], [8.96, 10.32, 20.501], [0.318, 0.611, 20.903], [3.8, 9.05, 20.882], [9.048, 9.105, 24.229], [0.297, 7.957, 24.652], [0.297, 10.4, 24.602], [2.832, 8.556, 15.014], [1.9, 4.643, 20.495], [7.583, 0.544, 16.063], [8.217, 3.296, 17.712], [7.251, 6.253, 21.005], [1.722, 8.57, 19.587], [7.302, 9.054, 20.812], [0.295, 5.15, 24.6], [2.047, 3.855, 24.226], [7.347, 7.604, 19.406], [3.882, 6.219, 21.018], [8.984, 8.695, 15.091], [7.296, 10.398, 24.602], [3.771, 1.114, 20.927], [4.302, 10.45, 16.305], [9.048, 5.109, 22.643], [3.732, 3.715, 20.547], [2.047, 10.358, 22.645], [5.547, 5.109, 22.644], [5.547, 2.384, 22.84], [7.291, 1.1, 20.962], [5.547, 3.856, 24.227], [7.296, 6.52, 23.126], [0.284, 6.281, 20.998], [7.376, 3.722, 20.446], [8.494, 0.631, 18.71], [2.047, 2.384, 22.837], [0.526, 7.375, 17.067], [3.797, 2.708, 24.653], [3.796, 1.269, 23.128], [5.52, 4.873, 20.394], [7.297, 7.957, 24.654], [2.046, 5.109, 22.644], [2.047, 9.105, 24.228], [7.599, 8.477, 17.498], [0.112, 3.748, 20.515], [0.296, 6.519, 23.126], [5.547, 9.106, 24.229], [0.295, 1.269, 23.127], [2.046, 7.636, 22.836], [3.796, 10.399, 24.603], [5.487, 3.459, 18.782], [5.554, 6.252, 18.941], [2.16, 10.302, 20.492], [9.758, 1.182, 13.522], [7.296, 1.27, 23.128], [3.796, 6.52, 23.126], [5.54, 10.126, 20.521], [1.934, 3.185, 18.735], [9.432, 8.626, 19.548], [6.255, 2.976, 15.618], [0.781, 6.232, 15.643], [10.387, 4.708, 16.42], [2.073, 6.015, 19.063], [2.721, 0.474, 18.622], [2.713, 9.7, 16.807], [5.592, 7.534, 16.361], [6.275, 8.769, 14.485], [0.964, 2.154, 15.34], [5.527, 0.965, 18.982], [8.744, 9.848, 16.816], [3.546, 2.833, 16.755], [7.216, 5.532, 16.06], [5.705, 0.638, 14.538], [4.403, 5.294, 13.861], [7.889, 8.48, 13.532], [4.638, 4.085, 15.667], [1.24, 2.495, 12.637], [8.038, 3.886, 15.951], [5.513, 8.639, 19.143]]}, "structure_after_r2SCAN": {"cell_angstrom": [10.5, 10.5, 30.0], "elements": "O Si Si O O O Si O O O O Si O Si Si O Si Si O O O Si Si O O O O O O O O O Si O O O Si Si O O O Si O O O O Si O Si O Si O O O O Si O O Si Si O O Si Si O O Si O Si O O O Hf O O Hf O O Hf O O O Hf Hf Hf O O Hf O O Hf O O Hf O O O Hf O O O O O O Hf Hf O O O O O O O O O O O Hf Hf O O O O O O Hf Hf O O Hf O O Hf Hf Hf O O O O Hf O Hf Hf Hf O O O Te O O O Te Sr O O O Te O O Sr O Te Te O Te O", "tags": "1101111001111010111110111011011110010100000000110000011001111100100100001221221122211221221112221111111221112112122212211121221222112222211112211111111111111111111111", "positions_angstrom": [[1.539, 2.665, 9.828], [1.918, 8.264, 9.488], [0.545, 3.571, 8.945], [9.407, 0.55, 10.834], [10.317, 4.438, 10.112], [7.866, 2.296, 11.998], [4.337, 4.101, 12.802], [4.433, 6.752, 5.358], [5.133, 9.379, 5.854], [7.381, 9.502, 9.667], [4.862, 5.501, 9.59], [9.463, 5.533, 10.927], [3.172, 8.217, 17.39], [8.955, 9.348, 6.995], [3.718, 10.294, 11.119], [5.259, 4.156, 5.414], [0.222, 7.988, 11.88], [0.765, 1.53, 13.79], [1.612, 8.176, 12.678], [2.996, 1.204, 11.25], [8.374, 4.851, 11.938], [8.358, 6.497, 8.248], [2.44, 9.262, 13.524], [5.838, 3.815, 12.262], [3.26, 3.815, 11.612], [4.256, 7.725, 7.796], [8.807, 6.513, 9.805], [10.379, 6.393, 11.937], [6.817, 6.023, 8.172], [4.033, 3.0, 14.036], [9.569, 8.905, 12.433], [1.64, 0.165, 13.759], [6.232, 0.169, 9.414], [9.848, 2.943, 7.971], [9.446, 10.3, 8.209], [2.148, 5.296, 15.876], [4.066, 5.213, 5.792], [2.218, 2.595, 11.312], [5.896, 3.523, 7.825], [5.955, 1.586, 5.899], [10.474, 4.151, 5.682], [6.244, 3.152, 6.279], [1.408, 8.662, 8.032], [2.59, 8.597, 5.791], [10.284, 9.016, 6.069], [8.441, 7.936, 7.569], [7.272, 3.716, 11.552], [7.514, 10.395, 12.769], [6.064, 0.06, 6.513], [7.864, 3.404, 6.092], [1.165, 8.214, 6.499], [2.559, 4.74, 5.345], [1.379, 4.453, 7.848], [7.403, 1.327, 9.302], [3.762, 9.67, 12.623], [1.242, 4.994, 6.296], [0.971, 6.608, 6.328], [2.566, 6.758, 9.446], [8.688, 0.916, 12.27], [8.573, 0.168, 9.512], [5.22, 0.149, 10.65], [7.05, 4.013, 9.985], [9.262, 3.897, 6.756], [3.867, 6.323, 8.585], [3.012, 9.307, 10.069], [5.434, 0.229, 8.012], [4.122, 8.143, 6.197], [0.565, 8.323, 10.338], [6.134, 4.733, 8.886], [9.126, 5.378, 7.398], [7.634, 10.082, 6.356], [3.843, 5.244, 7.391], [3.617, 2.309, 18.888], [5.286, 7.659, 22.637], [5.284, 10.382, 22.444], [1.38, 3.534, 16.66], [8.785, 7.658, 22.636], [7.037, 5.172, 24.398], [0.056, 7.231, 18.953], [8.73, 6.185, 18.797], [8.788, 10.382, 22.444], [0.035, 2.732, 24.448], [8.785, 3.879, 24.025], [8.783, 4.927, 20.379], [6.906, 2.243, 18.914], [3.534, 5.173, 24.398], [8.783, 2.408, 22.636], [3.486, 7.603, 19.329], [3.534, 7.981, 24.45], [7.035, 2.731, 24.454], [8.711, 10.355, 20.308], [0.061, 0.644, 20.71], [3.548, 9.094, 20.692], [8.787, 9.128, 24.027], [0.036, 7.981, 24.45], [0.036, 10.423, 24.401], [2.76, 8.564, 14.921], [1.653, 4.683, 20.305], [7.455, 0.62, 15.868], [8.038, 3.383, 17.579], [6.991, 6.296, 20.796], [1.448, 8.604, 19.447], [7.056, 9.098, 20.609], [0.034, 5.173, 24.398], [1.786, 3.878, 24.025], [7.099, 7.652, 19.208], [3.603, 6.237, 20.82], [8.799, 8.731, 14.951], [7.035, 10.421, 24.401], [3.513, 1.152, 20.723], [4.095, 10.54, 16.167], [8.787, 5.132, 22.441], [3.493, 3.751, 20.348], [1.786, 10.381, 22.444], [5.286, 5.133, 22.442], [5.286, 2.408, 22.638], [7.043, 1.141, 20.755], [5.286, 3.879, 24.025], [7.035, 6.544, 22.925], [0.026, 6.315, 20.793], [7.131, 3.764, 20.26], [8.251, 0.674, 18.507], [1.786, 2.407, 22.636], [0.31, 7.46, 16.878], [3.535, 2.732, 24.451], [3.535, 1.292, 22.926], [5.274, 4.919, 20.197], [7.036, 7.98, 24.452], [1.784, 5.132, 22.442], [1.786, 9.128, 24.026], [7.321, 8.575, 17.303], [-0.14, 3.786, 20.318], [0.034, 6.543, 22.924], [5.286, 9.129, 24.027], [0.034, 1.293, 22.925], [1.785, 7.659, 22.634], [3.535, 10.422, 24.402], [5.258, 3.511, 18.588], [5.279, 6.29, 18.742], [1.9, 10.336, 20.314], [9.722, 1.171, 13.468], [7.034, 1.293, 22.927], [3.535, 6.544, 22.924], [5.29, 10.168, 20.322], [1.697, 3.219, 18.559], [9.175, 8.677, 19.333], [6.083, 3.03, 15.579], [0.604, 6.343, 15.453], [10.195, 4.819, 16.21], [1.806, 6.037, 18.848], [2.493, 0.496, 18.428], [2.495, 9.816, 16.656], [5.276, 7.63, 16.164], [6.108, 8.836, 14.33], [0.864, 2.216, 15.251], [5.294, 1.015, 18.787], [8.535, 9.896, 16.676], [3.355, 2.972, 16.6], [7.0, 5.591, 15.931], [5.547, 0.72, 14.437], [4.373, 5.406, 13.736], [7.714, 8.519, 13.412], [4.52, 4.175, 15.568], [1.201, 2.533, 12.57], [7.859, 3.972, 15.825], [5.264, 8.678, 18.966]]}, "run_times": ["melt and quench of 2 cells with the learned potential PET-MAD, 64 runs (166 atoms): 2,461 to 4,590 s each on 4 vCPUs (AMD EPYC, Intel Xeon).", "r²SCAN relaxation, 128 runs (166 atoms): 135 to 1,340 s each on 16 vCPUs (AMD EPYC, Intel Xeon).", "HSE06 single point, 3 runs (166 atoms): 553 to 999 s each on 16 vCPUs (AMD EPYC, Intel Xeon)."]}